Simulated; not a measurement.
{"formula": "Sr3RuO6", "space_group": "R-3", "property": "orbital make-up of the electronic states", "method": {"name": "r²SCAN, with Löwdin's projections of the states", "program": "our DFT code", "known_error": "In our tests on 61 crystals, our DFT code and VASP agreed within 0.05 eV on a centre and 1 point on a share nine times in ten, but another choice of orbitals often changes a share by 10 to 60% of itself, and typically moves a centre by 0.1 eV, or by 0.3 for an early metal's d and 0.7 for a metal's p."}, "notes": ["Our DFT code projects the states on free atoms' orbitals, made orthogonal by Löwdin's method, and our own script averages over energy, so counts and shares are approximate.", "A shell's centre is the mean energy of the middle 80% of its filled states, over all its element's atoms, and its marks are the means around their 10% and 90% points. Its count includes its share of the bonds, so a formally empty shell has one too.", "What a shell has below the lowest energy that is counted, as in the 2s bands of N, O and F, is left out, so its count can be short.", "Energies are from the Fermi level, and states are counted down to −12 eV. A shell may have gaps between its marks, so its centre is a mean and needn't be a level. Weight in a distant band can pull a mark far out, and the centre too.", "Densities of states are of both spins, and are converged to about 5%, except beside narrow peaks and in dips. Those at the Fermi level are averaged over about 0.1 eV, so beside a steep edge they take in its tail.", "The rest of the states lies in shells that aren't named, such as most elements' outer s, or in no orbital, as between the atoms. Most metals' empty p shells aren't projected on, so their neighbours' counts and shares take in part of that weight.", "The empty d shell of Sr is projected on for the shares, and not for the counts.", "The d shell of Sr is wide enough to take in part of the neighbours' states, so its weight at the Fermi level can be too high.", "The remaining notes are on the crystal's structure and ground state.", "Without a U, r²SCAN can turn an insulating oxide or halide with moments into a metal.", "r²SCAN can give a metal moments that are too large, or that the real one lacks, and can choose the wrong order."], "caution": "The crystal's structure or ground state is in some doubt; see the notes after the results.", "structure": {"cell": {"a": 9.814, "c": 11.336}, "sites": [["Sr", "18f", 0.0414, 0.2696, 0.2021], ["Ru", "3a", 0, 0, 0], ["Ru", "3b", 0, 0, 0.5], ["O", "18f", 0.0256, 0.1755, 0.4061], ["O", "18f", 0.0266, 0.1728, 0.9018]], "relaxed_in": "r²SCAN", "starting_structure": "a calculated one from the Alexandria database"}, "values": {"filled_shells": {"Ru 4d": {"electrons_per_atom": 5.4, "centre_eV": -4.73, "lower_mark_eV": -5.6, "upper_mark_eV": -0.8}, "O 2p": {"electrons_per_atom": 5.0, "centre_eV": -2.35, "lower_mark_eV": -4.9, "upper_mark_eV": -1.0}}, "states_at_the_fermi_level_per_eV_per_atom": 0.57, "mean_states_per_eV_per_atom_in_ranges_from_the_fermi_level": {"−1.5 to 0 eV": 0.68, "−0.3 to 0 eV": 0.57, "0 to 0.3 eV": 0.33, "0 to 1.5 eV": 0.26}, "shares_at_the_fermi_level_percent": {"O 2p": 54, "Ru 4d": 38, "Sr 4d": 4, "the rest": 3}, "states_at_the_fermi_level_per_eV_per_atom_of_its_element": {"Sr 4d": 0.08, "Ru 4d": 2.16, "O 2p": 0.51}}, "ground_state": {"method": "r²SCAN", "program": "our DFT code", "energy_above_hull_meV_per_atom": 49, "magnetic_order": "ferromagnetic"}, "notes_on_the_results": {"notes": ["Within 1.5 eV of the Fermi level the density of states, per eV and atom and averaged over about 0.1 eV, is highest (1.64) at the lower end of that range. Unaveraged, it is under 0.002, as in a gap or a very light band, from about +0.17 to +0.82 eV.", "The remaining notes are on the crystal's structure and ground state.", "The crystal lies 49 meV per atom above another structure of this formula, one built by analogy with a form of Sr₃WO₆, in space group P1.", "The Ru ions lie on a symmetry axis and, by a rough count from the net moment, may have their d level partly filled. Uniform strains that split it led to no clearly lower state, but no run started from a Jahn–Teller distortion that alternates from ion to ion. So r²SCAN could have missed a gap that needs such a distortion, or an order of the orbitals or charges.", "The ground state leaves out spin–orbit coupling, which is strong on Ru, and can change or remove the moments, and with them the order and any gap."]}, "run_times": {"this_property": ["Our DFT code, r²SCAN single point with density of states, 2 runs (20 atoms, 5×5×5 k-mesh, 10×10×10 k-mesh for the density of states, spin-polarised): 66 to 77 s each on 16 vCPUs (AMD EPYC).", "Of these, the runs added for the analysis of the shells (methods run: r²SCAN) used 18 vCPU-minutes.", "Of these, the runs added for the analysis of the Fermi level (methods run: r²SCAN) used 21 vCPU-minutes.", "A calculation may also rest on runs that weren't added for it."]}}